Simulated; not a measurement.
{"formula": "Li2AgGeF8", "space_group": "Cmmm", "property": "orbital make-up of the electronic states", "method": {"name": "r²SCAN, with Löwdin's projections of the states", "program": "our DFT code", "known_error": "In our tests on 61 crystals, our DFT code and VASP agreed within 0.05 eV on a centre and 1 point on a share nine times in ten, but another choice of orbitals often changes a share by 10 to 60% of itself, and typically moves a centre by 0.1 eV, or by 0.3 for an early metal's d and 0.7 for a metal's p."}, "notes": ["Our DFT code projects the states on free atoms' orbitals, made orthogonal by Löwdin's method, and our own script averages over energy, so counts and shares are approximate.", "A shell's centre is the mean energy of the middle 80% of its filled states, over all its element's atoms, and its marks are the means around their 10% and 90% points. Its count includes its share of the bonds, so a formally empty shell has one too.", "What a shell has below the lowest energy that is counted, as in the 2s bands of N, O and F, is left out, so its count can be short.", "Energies are from the valence-band top, and states are counted down to −12 eV, or −17 for Ge 4s. A shell may have gaps between its marks, so its centre is a mean and needn't be a level. Weight in a distant band can pull a mark far out, and the centre too.", "The shares of the highest filled and the lowest empty state are means over any states that are degenerate with them. Those within 0.3 eV can differ, since a flatter band nearby can outweigh that state.", "The rest of the states lies in shells that aren't named, such as most elements' outer s, or in no orbital, as between the atoms. Most metals' empty p shells aren't projected on, so their neighbours' counts and shares take in part of that weight.", "The remaining notes are on the crystal's structure and ground state.", "r²SCAN can choose the wrong magnetic order, or give one to a crystal that really has none."], "caution": "The crystal's structure or ground state is in some doubt; see the notes after the results.", "structure": {"cell": {"a": 6.459, "b": 6.474, "c": 6.549}, "sites": [["Li", "4k", 0, 0, 0.2444], ["Ag", "2b", 0.5, 0, 0], ["Ge", "2c", 0.5, 0, 0.5], ["F", "4g", 0.1877, 0, 0], ["F", "4h", 0.2235, 0, 0.5], ["F", "8n", 0, 0.3049, 0.3009]], "relaxed_in": "r²SCAN", "starting_structure": "a calculated one from the Alexandria database"}, "values": {"filled_shells": {"Ag 4d": {"electrons_per_atom": 9.3, "centre_eV": -2.17, "lower_mark_eV": -4.6, "upper_mark_eV": -0.5}, "Ge 4s": {"electrons_per_atom": 0.5, "centre_eV": -8.36, "lower_mark_eV": -8.5, "upper_mark_eV": -8.3}, "Ge 4p": {"electrons_per_atom": 0.7, "centre_eV": -5.66, "lower_mark_eV": -6.0, "upper_mark_eV": -4.1}, "F 2p": {"electrons_per_atom": 5.6, "centre_eV": -3.31, "lower_mark_eV": -5.6, "upper_mark_eV": -1.7}}, "shares_within_0.3_eV_of_the_valence_band_top_percent": {"F 2p": 49, "Ag 4d": 46, "the rest": 4}, "shares_within_0.3_eV_of_the_conduction_band_bottom_percent": {"Ag 4d": 57, "F 2p": 37, "the rest": 6}, "shares_of_the_highest_filled_state_percent": {"F 2p": 52, "Ag 4d": 44, "the rest": 4}, "shares_of_the_lowest_empty_state_percent": {"Ag 4d": 57, "F 2p": 36, "the rest": 6}}, "ground_state": {"method": "r²SCAN", "program": "our DFT code", "energy_above_hull_meV_per_atom": 44, "magnetic_order": "antiferromagnetic"}, "notes_on_the_results": {"notes": ["The remaining notes are on the crystal's structure and ground state.", "Without a U, the gap in r²SCAN of a compound with moments on an open d shell can be several times too narrow."]}, "run_times": {"this_property": ["Our DFT code, r²SCAN single point with density of states (24 atoms, 96 k-points, 768-point k-mesh for the density of states, spin-polarised): 61 s on 16 vCPUs (Intel Xeon)."]}}